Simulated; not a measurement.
{"film": "amorphous In–Ga–Zn oxide (In:Ga:Zn = 2:1:1)", "defect": "two H in an oxygen vacancy", "series": "Pairs of H in oxygen vacancies in amorphous In–Ga–Zn oxide (In:Ga:Zn = 2:1:1), from site to site", "method": "Plane-wave PAW DFT in our DFT code, at the one k-point (¼, ¼, ¼) and at the film's own fixed lattice. r²SCAN found the structures, with the middle of a smooth cutoff at 330 eV in the searches and then at 540 eV. HSE06, DD-PBE0 and HISS are single points at those structures, at 510 eV. DD-PBE0 has 1/ε∞ = 0.267 of exact exchange, by the film's calculated ε∞, and HISS is a double range-separated hybrid. An even number of electrons was relaxed without spin, and then tested for a lower magnetic state in r²SCAN, but in the hybrids only at saddles with a narrow gap. \"HSE06, relaxed\" is no single point, but has each structure converged again in HSE06. At each charge DFT relaxed starting structures about the site, and for a full shell that stayed there a learned potential proposed more. The lowest form at the site was taken, which needn't be the lowest in the cell. Where hops were searched, it then settled, step by step, into any lower minimum that it reaches with its electrons kept, either over less than 0.2 eV or, if that minimum is no hop away, by a way no higher than its lowest hop. Values are for the settled form unless they say otherwise. At charge 0 only forms with both H on metals were searched, and others may lie lower. At +2, which was searched less widely, the pair is H₂, or one H on metal with a hydroxyl near it. A formation energy has the Fermi level at the conduction edge, counts O from ½O₂ and H from ½H₂ at rest, and has Kumagai and Oba's correction for a charge's images. A level (q/q′) is the Fermi level at which those charges tie. Levels are counted from the same method's conduction edge in the perfect cell, with its atoms at rest, so a negative one is in the gap and a positive one in the band. That edge is at Γ, from a 2×2×2 mesh. Electrons that spread over more than a quarter of the atoms are the band's, and give no value. Atoms' shares and charges, lengths and harmonic wavenumbers are r²SCAN's. A free energy adds the ideal gas and three modes for each atom that comes or goes, and no other change in the film's vibrations or edges. To see whether the glass itself had relaxed, each full shell's form was undone, with any missing O put back in the best of up to 25 holes. A form one hop away wasn't, and may include such a gain. It's the end of one of the lowest few hops, and others may end lower. In, Ga and Zn count as bonded to O within 2.65, 2.35 and 2.5 Å, and to H within 2.45, 2.2 and 2.25. A bond to O is broken or made if it passes that by 0.15 Å on both sides. Coordinates are in Å from the O, the vacant site, the H or the middle of two H.", "film's_making": "The film is modelled by 8 cubic, periodic and stoichiometric cells of 171 atoms, with no surface and no hydrogen of their own. A learned potential cooled each from a melt, at 10 K/ps from 1,900 to 700 K, at no pressure. r²SCAN relaxed the cells to zero pressure, though a cube keeps a shear stress of about 1 GPa, and aged them: it put a vacancy (neutral, and +2) or a proton at each O, or a hydride beside each metal atom, relaxed, undid that and relaxed again, and kept any form that was over 0.04 eV lower with no O–O or metal–metal bond. A wider search can still find lower ones. A sputtered or ALD film isn't made so, and its structure may differ.", "known_errors": "At 34 sites r²SCAN's search was repeated with twice the effort and another seed. Of their 60 forms, 49 kept their energy within 0.05 eV. Seven came out lower, by up to 0.4 eV (about 30% of r²SCAN's gap), and four higher, by up to 0.75. Forms in five compositions were relaxed again in cells eight times as large, in r²SCAN at the lower cutoff and with no new search. Some bare vacancies then gave their electrons to the band, and fell by 0.4 to 1.5 eV (30% of r²SCAN's gap or more), so the small cell can hold forms that a film wouldn't. They were all three neutral ones whose filled level lay within 0.3 eV of the conduction edge, three of 13 from there to 0.7, and seven of nine at +1 within 0.6, but none of 13 deeper forms. With electrons kept at the defect, 39 levels moved by 0.05 eV (root mean square; 4% of that gap), and 81 formation energies by 0.06, but 20 others, in which more than five atoms move over 0.5 Å, by 0.18 (15%). At the same structures, 16 r²SCAN levels differed in VASP by 0.04 eV, and 40 formation energies by 0.07 (root mean squares; 3 and 5% of the gap). From each method's conduction edge, 29 levels lay on average 0.57 eV higher in r²SCAN than in the RPA with G₀W₀'s edge, and 0.40 higher in HSE06 (19 and 14% of G₀W₀'s gap). DD-PBE0's and HISS's differed from the RPA's by 2 and 5% of it (root mean squares), though their gaps are 17% wider.", "lab_check": "We found no measured thermodynamic level or formation energy of this defect in an amorphous film, so those and their trends with composition are unchecked. HSE06's gap of amorphous InGaZnO₄ is 21% under measured ones, and DD-PBE0's and HISS's are 8 to 9% over.", "cell": {"atoms": "In36 Ga18 Zn18 O99", "side_Å": 13.11, "film's_density_g/cm³": 6.1}, "site": "cell 7, site 160 (Ga2Zn), an O that was chosen at random, apart from its cell's others", "that_O_in_the_perfect_film": {"its_metals_(and_how_many_O_each_has)": "Ga at 1.83 Å (4 O), Ga at 1.84 Å (4 O), Zn at 2.03 Å (5 O)", "Bader_charge_e": -1.31, "electron's_potential_energy_over_the_mean_at_O_eV": 0.05, "atoms_within_3.5_Å_xyz": "O 0.00 0.00 0.00; Ga -0.70 1.48 0.81; Ga 1.69 -0.73 0.15; Zn -0.83 -1.52 1.07; Ga -1.65 -0.91 -1.75; O 0.90 -2.44 -0.08; O -1.96 0.56 1.87; O -1.39 0.79 -2.27; O -2.19 -1.70 -0.20; O 1.39 2.04 -1.46; O 2.35 -0.17 1.77; O 0.83 2.57 1.22; O -1.72 2.72 -0.05; O -0.09 -1.68 2.76; O -0.31 -1.71 -2.76; O 3.15 -0.39 -0.92"}, "cell's_gap_eV": {"r²SCAN": 1.35, "HSE06": 2.47, "DD-PBE0": 3.33, "HISS": 3.39, "HSE06, relaxed": 2.51}, "calculated_static_permittivity_in_the_correction": 13.8, "charges": [{"charge": "+2", "starting_structures": "31, of which 1 went to another place or bonding", "hydrogen_is": "one H on metal and a hydroxyl", "hydrogen": [{"nearest_O_Å": 2.492, "its_metals": "Ga at 1.64 Å (3 O), Ga at 1.86 Å (4 O), Zn at 2.18 Å (4 O)", "other_H_Å": 3.484, "Bader_charge_e": -0.47}, {"nearest_O_Å": 1.004, "next_O_Å": 1.69, "between_those_O_Å": 2.64, "nearest_O's_metals": "Ga at 1.87 Å (4 O), Ga at 1.92 Å (5 O)", "other_H_Å": 3.484, "Bader_charge_e": 0.65}], "from_the_chosen_site_Å": 1.57, "film's_change": {"furthest_move": "Ga by 1.26 Å", "move_over_0.5_Å": "1 Ga and 5 O", "bonds_broken": "2 In–O and 2 Ga–O", "bonds_made": "2 In–O and 2 Ga–O"}, "H's_wavenumbers_cm⁻¹": [2974, 1697, 1150, 892, 850, 705], "formation_energy_eV": {"r²SCAN": 1.95, "HSE06": 2.17, "DD-PBE0": 2.91, "HISS": 3.12, "HSE06, relaxed": 2.24}, "of_which_the_images'_correction_in_r²SCAN_eV": 0.36, "to_add_for_a_free_energy_eV": {"note": "Those two gases can't be in equilibrium together. In H₂, water sets a far lower potential for O, which wasn't calculated."}}, {"charge": "+1", "starting_structures": "2, of which 1 trapped their charge elsewhere in the film and 1 gave electrons to the conduction band", "no_form": "r²SCAN found none here, and the hybrids weren't tried."}, {"charge": "0", "starting_structures": "39", "hydrogen_is": "two H on metals", "hydrogen": [{"nearest_O_Å": 2.674, "its_metals": "Ga at 1.56 Å (3 O), Zn at 1.88 Å (3 O)", "other_H_Å": 2.159, "Bader_charge_e": -0.41}, {"nearest_O_Å": 2.562, "its_metals": "Ga at 1.58 Å (4 O)", "other_H_Å": 2.159, "Bader_charge_e": -0.43}], "from_the_chosen_site_Å": 0.73, "film's_change": {"furthest_move": "Ga by 1.31 Å", "move_over_0.5_Å": "2 Ga, 9 O, 1 In and 2 Zn", "bonds_broken": "4 In–O, 2 Ga–O and 1 Zn–O", "bonds_made": "3 In–O, 3 Ga–O and 2 Zn–O"}, "H's_wavenumbers_cm⁻¹": [1950, 1858, 959, 808, 680, 634], "formation_energy_eV": {"r²SCAN": 3.68, "HSE06": 3.51, "DD-PBE0": 3.51, "HISS": 3.68, "HSE06, relaxed": 3.52}, "to_add_for_a_free_energy_eV": {"note": "Those two gases can't be in equilibrium together. In H₂, water sets a far lower potential for O, which wasn't calculated."}}], "level_(+2/0)_from_the_conduction_edge_eV": {"r²SCAN": 0.87, "HSE06": 0.67, "DD-PBE0": 0.3, "HISS": 0.28, "HSE06, relaxed": 0.64}, "stable_charge_at_the_conduction_edge,_before_any_hop": {"r²SCAN": "+2", "HSE06": "+2", "DD-PBE0": "+2", "HISS": "+2", "HSE06, relaxed": "+2"}, "those_methods_agree_on_it": true, "formation_energy_of_this_site's_vacancy_with_no_H,_before_any_settling_elsewhere,_by_charge_eV": {"+2": {"r²SCAN": 2.57, "HSE06": 2.83, "DD-PBE0": 3.62, "HISS": 4.0, "HSE06, relaxed": 2.89}, "0": {"r²SCAN": 3.74, "HSE06": 3.61, "DD-PBE0": 3.67, "HISS": 4.15, "HSE06, relaxed": 3.62}}, "energy_of_filling_it_from_H₂,_for_each_H,_with_electrons_at_the_conduction_edge_eV": {"from charge 0 to 0": {"r²SCAN": -0.03, "HSE06": -0.05, "DD-PBE0": -0.08, "HISS": -0.23, "HSE06, relaxed": -0.05}, "from charge +2 to 0": {"r²SCAN": 0.55, "HSE06": 0.34, "DD-PBE0": -0.06, "HISS": -0.16, "HSE06, relaxed": 0.32}}, "notes": ["At charge 0, the film doesn't go back once the defect is undone, but in r²SCAN stays 0.06 eV over where it began."], "note_on_the_runs": "A run of rough relaxations has up to four, with the time of all and the steps of the longest.", "run_times": ["rough r²SCAN relaxations of a search, in our DFT code, 36 runs (171 to 172 atoms): 68 to 768 s each on 8 vCPUs (AMD EPYC, Intel Xeon).", "relaxations with a learned potential, and not DFT, 2 runs (172 atoms): 3 to 8 s each on one shared H100.", "r²SCAN relaxation and single point, in our DFT code, 4 runs (171 to 172 atoms): 227 to 302 s each on 8 vCPUs (AMD EPYC, Intel Xeon).", "single points in HSE06, DD-PBE0, HISS, with the search for lower states, in our DFT code, 3 runs (171 to 172 atoms): 38 to 44 s each on one H200.", "HSE06 relaxation and single point, in our DFT code, 3 runs (171 to 172 atoms): 22 to 33 s each on one H200.", "r²SCAN force constants by finite differences, in our DFT code, 3 runs (171 to 172 atoms): 225 to 873 s each on 8 vCPUs (AMD EPYC).", "the molecule O₂ in each method, in our DFT code (2 atoms): 291 s on 8 vCPUs (AMD EPYC).", "the molecule H₂ in each method, in our DFT code (2 atoms): 179 s on 8 vCPUs (AMD EPYC).", "r²SCAN relaxation and single point, in our DFT code (171 atoms): 12 s on one H200.", "single points in r²SCAN, HSE06, DD-PBE0, HISS, with the search for lower states, in our DFT code (171 atoms): 121 s on one H200.", "single points in HSE06, with the search for lower states, in our DFT code (171 atoms): 41 s on one H200."]}